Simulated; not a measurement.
{"formula": "CsYP2O7", "space_group": "P2_1/c", "property": "relaxed structure and formation energy", "method": {"name": "r²SCAN", "program": "dft", "known_error": "On oxides and halides in our tests, it missed measured formation enthalpies by 0.07 eV per atom and volumes by 1% on average. Its competing phases and elements may have used any of our builds. Put on one zero, their energies agreed within 0.13 meV per atom in nine of ten, but about one magnetic run in fifty ended in another state."}, "notes": ["A learned potential took the relaxation's first steps, and DFT finished it. No distortion of lower symmetry was looked for, except any that an order of spins or orbitals brings, so the crystal may be unstable against one.", "The hull is built from a list of measured and predicted phases of these elements, in the same method. Most of those were relaxed by a learned potential and then loosely by DFT, which in a few left the potential's cell as it was.", "In our tests the cohesive energies of 22 transition metals missed by 0.4 eV per atom on average, and a compound carries its elements' errors in proportion.", "A label such as P1 counts that element's sites, in the structure's order.", "The formation energy is relative to bcc Cs, hcp Y (ferromagnetic in r²SCAN, unlike the real metal; the moments lower that metal by about 40 meV per Y atom), black P (measured enthalpies usually start from red P or else from white P, which lies higher) and O₂ molecules.", "Our list of phases has no other structure of this formula, so none was compared.", "The gap in r²SCAN is typically 20 to 30% too narrow, by our tests."], "values": {"formation_energy_eV_per_atom": -2.923, "energy_above_hull_meV_per_atom": 0, "cohesive_energy_eV_per_atom": 5.78, "band_gap_eV": 5.9, "gap_is_direct": false, "least_direct_gap_eV": 5.92, "density_g_per_cm3": 3.54, "volume_Å3_per_atom": 16.85, "magnetic_order": "none", "dimensions_of_bonding": 3, "is_polar": false, "nearest_neighbours_Å": {"P–O": 1.51, "Y–O": 2.21, "Cs–O": 3.09}, "neighbours": {"Cs": "10 O at 3.09 to 3.63 Å [2 more O at 4.06 to 4.15 Å]", "Y": "6 O at 2.21 to 2.27 Å [YO₆ octahedron, angles 81 to 99°]", "P1 and P2": "4 O at 1.51 to 1.62 Å", "O1, O2 and O6": "1 P at 1.52 Å, 1 Y at 2.24 to 2.27 Å and 2 Cs at 3.12 to 3.49 Å", "O3 and O5": "1 P at 1.51 Å, 1 Y at 2.21 to 2.25 Å and 1 Cs at 3.42 to 3.63 Å", "O4": "2 P at 1.62 Å (129° apart) and 1 Cs at 3.45 Å", "O7": "1 P at 1.52 Å, 1 Y at 2.24 Å and 1 Cs at 3.09 Å"}, "shortest_distances_of_other_pairs_Å": {"Cs–P": 3.8}, "lowest_mixture_of_other_formulas": [{"formula": "YPO4", "space_group": "I4_1/amd", "share_of_atoms": 0.545, "formation_energy_eV_per_atom": -3.301, "structure_is_from": "the Materials Project"}, {"formula": "CsPO3", "space_group": "P2_1/c", "share_of_atoms": 0.455, "formation_energy_eV_per_atom": -2.452, "structure_is_from": "the Materials Project"}], "energy_above_that_mixture_meV_per_atom": -8}, "structure": {"cell": {"a": 7.927, "b": 10.96, "c": 8.811, "beta": 104.36}, "sites": [["Cs", "4e", 0.1976, 0.1877, 0.0544], ["Y", "4e", 0.2364, 0.5989, 0.2532], ["P", "4e", 0.1305, 0.5977, 0.8214], ["P", "4e", 0.4264, 0.6309, 0.6833], ["O", "4e", 0.0042, 0.5042, 0.728], ["O", "4e", 0.084, 0.7262, 0.7587], ["O", "4e", 0.149, 0.5881, 0.9953], ["O", "4e", 0.319, 0.5633, 0.7938], ["O", "4e", 0.3275, 0.6057, 0.5159], ["O", "4e", 0.395, 0.0716, 0.7722], ["O", "4e", 0.4386, 0.7347, 0.2265]], "relaxed_in": "r²SCAN", "before_relaxation": {"source": "a calculated one from the Materials Project", "space_group": "P2_1/c", "cell": {"a": 8.028, "b": 11.051, "c": 8.899, "beta": 104.32}, "sites": [["Cs", "4e", 0.1999, 0.1908, 0.0522], ["Y", "4e", 0.2367, 0.5995, 0.2526], ["P", "4e", 0.1312, 0.5964, 0.8216], ["P", "4e", 0.4273, 0.6297, 0.6827], ["O", "4e", 0.0035, 0.5038, 0.7288], ["O", "4e", 0.0849, 0.7257, 0.7614], ["O", "4e", 0.1536, 0.5853, 0.9955], ["O", "4e", 0.3172, 0.5613, 0.79], ["O", "4e", 0.3341, 0.6037, 0.5145], ["O", "4e", 0.3944, 0.0715, 0.7687], ["O", "4e", 0.4375, 0.7358, 0.2252]]}}, "notes_on_the_results": {"notes": ["Through its 6 O, Y shares corners with 6 P. Through its 4 O, each P shares corners with 3 Y and 1 P (P–O–P 129°). That count leaves out Cs.", "The relaxed crystal is itself among the listed phases, one from the Materials Project, and the Materials Project or the COD lists a sample in its space group.", "No moments survive from a start with parallel spins.", "The band gap is indirect, from the zone-boundary point k = (0.5, 0, 0) to Γ. The least direct gap lies at Γ. Here k is in the reciprocal axes of the conventional cell."]}, "run_times": {"relaxation_and_ground_state": ["The learned potential PET-MAD, first guess at the structure, which DFT may not use (44 atoms): 11 s on 4 vCPUs (AMD EPYC).", "r²SCAN single point, 2 runs (44 atoms): 17 s (16 k-points, spin-polarised) and 20 s (60 k-points) on 16 vCPUs (AMD EPYC).", "r²SCAN relaxation (44 atoms, 16 k-points, 5 steps): 19 s on 16 vCPUs (AMD EPYC).", "r²SCAN single point with band energies, 2 runs (44 atoms, 16 k-points): 21 s (bands at 19 k-points) and 43 s (bands at 51 k-points) on 16 vCPUs (AMD EPYC).", "Together these used 33 vCPU-minutes."]}}